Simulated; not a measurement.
{"formula": "Ta5VMo6", "space_group": "Immm", "property": "relaxed structure and formation energy", "method": {"name": "r²SCAN", "program": "dft", "known_error": "On alloys and other crystals with few anions or none in our tests, it missed measured formation enthalpies by 0.05 eV per atom and volumes by 1.5% on average. Its competing phases and elements may have used any of our builds. Put on one zero, their energies agreed within 0.13 meV per atom in nine of ten, but about one magnetic run in fifty ended in another state."}, "notes": ["A learned potential took the relaxation's first steps, and DFT finished it. No distortion of lower symmetry was looked for, except any that an order of spins or orbitals brings, so the crystal may be unstable against one.", "The values with spin–orbit coupling rest on a further run, with no atom moved. All the others leave it out.", "The hull is built from a list of measured and predicted phases of these elements, in the same method. Most of those were relaxed by a learned potential and then loosely by DFT, which in a few left the potential's cell as it was.", "In our tests the cohesive energies of 22 transition metals missed by 0.4 eV per atom on average, and a compound carries its elements' errors in proportion.", "The states at the Fermi level are averaged over about 0.1 eV.", "A label such as Ta1 counts that element's sites, in the structure's order.", "The formation energy is relative to bcc Ta, bcc V and bcc Mo.", "Our list of phases has no other structure of this formula, so none was compared."], "structure": {"cell": {"a": 4.517, "b": 6.387, "c": 13.534}, "sites": [["Ta", "2a", 0, 0, 0], ["Ta", "4i", 0, 0, 0.3341], ["Ta", "4j", 0.5, 0, 0.1664], ["V", "2d", 0.5, 0, 0.5], ["Mo", "4h", 0, 0.2452, 0.5], ["Mo", "8l", 0, 0.2524, 0.1647]], "relaxed_in": "r²SCAN", "before_relaxation": {"source": "a calculated one from the Alexandria database", "space_group": "Immm", "cell": {"a": 4.543, "b": 6.411, "c": 13.612}, "sites": [["Ta", "2a", 0, 0, 0], ["Ta", "4i", 0, 0, 0.3341], ["Ta", "4j", 0.5, 0, 0.1663], ["V", "2d", 0.5, 0, 0.5], ["Mo", "4h", 0, 0.2452, 0.5], ["Mo", "8l", 0, 0.2524, 0.1646]]}}, "values": {"formation_energy_eV_per_atom": -0.166, "energy_above_hull_meV_per_atom": 30, "cohesive_energy_eV_per_atom": 6.69, "band_gap_eV": 0.0, "states_at_fermi_level_per_eV_per_atom": 0.61, "unenhanced_sommerfeld_coefficient_mJ_per_K2_per_mol_of_atoms": 1.44, "density_g_per_cm3": 13.02, "volume_Å3_per_atom": 16.27, "magnetic_order": "none", "formation_energy_with_spin_orbit_eV_per_atom": -0.172, "band_gap_with_spin_orbit_eV": 0.0, "states_at_fermi_level_with_spin_orbit_per_eV_per_atom": 0.6, "dimensions_of_bonding": 3, "is_polar": false, "nearest_neighbours_Å": {"V–Mo": 2.73, "Ta–Mo": 2.74}, "neighbours": {"Ta1": "8 Mo (4 at 2.75 and 4 at 2.78 Å), 4 Ta at 3.19 Å and 2 V at 3.19 Å", "Ta2": "8 Mo (2 at 2.74, 4 at 2.76 and 2 at 2.80 Å), 2 V at 3.18 Å and 4 Ta (2 at 3.19 and 2 at 3.20 Å)", "Ta3": "8 Mo at 2.78 Å and 6 Ta (4 at 3.19 and 2 at 3.20 Å)", "V": "8 Mo (4 at 2.73 and 4 at 2.75 Å) and 6 Ta (4 at 3.18 and 2 at 3.19 Å)", "Mo1": "6 Ta (2 at 2.74 and 4 at 2.78 Å), 2 V at 2.75 Å and 6 Mo (1 at 3.13, 4 at 3.17 and 1 at 3.26 Å)", "Mo2": "1 V at 2.73 Å, 7 Ta at 2.75 to 2.80 Å and 6 Mo at 3.16 to 3.23 Å"}, "lowest_mixture_of_other_formulas": [{"formula": "Ta2Mo3", "space_group": "I4/mmm", "share_of_atoms": 0.556, "formation_energy_eV_per_atom": -0.199, "structure_is_from": "Alexandria"}, {"formula": "TaMo", "space_group": "Pm-3m", "share_of_atoms": 0.278, "formation_energy_eV_per_atom": -0.199, "structure_is_from": "OQMD"}, {"formula": "Ta2V3Mo", "space_group": "R-3m", "share_of_atoms": 0.167, "formation_energy_eV_per_atom": -0.18, "structure_is_from": "Alexandria"}], "energy_above_that_mixture_meV_per_atom": 30}, "notes_on_the_results": {"notes": ["The relaxed crystal is itself among the listed phases, one from Alexandria.", "No lower state came from starting with parallel spins."]}, "run_times": {"relaxation_and_ground_state": ["The learned potential PET-OMat, first guess at the structure, which DFT may not use (12 atoms): 8 s on 4 vCPUs (AMD EPYC).", "r²SCAN single point, 4 runs (12 atoms): from 16 s (48 k-points, spin-polarised) to 27 s (160 k-points, spin-polarised, light settings) on 4 vCPUs (AMD EPYC), summing to 78 s.", "r²SCAN single point (12 atoms, 480 k-points): 11 s on 16 vCPUs (AMD EPYC).", "r²SCAN relaxation, 2 runs (12 atoms, 4 steps): 14 s (192 k-points) and 16 s (480 k-points) on 16 vCPUs (AMD EPYC).", "r²SCAN single point with band energies (12 atoms, 240 k-points, bands at 220 k-points): 20 s on 16 vCPUs (AMD EPYC).", "r²SCAN single point with density of states (12 atoms, 135 k-points, 1,080-point k-mesh for the density of states): 10 s on 16 vCPUs (AMD EPYC).", "r²SCAN+SOC single point with density of states (12 atoms, 135 k-points, 1,080-point k-mesh for the density of states): 41 s on 16 vCPUs (AMD EPYC).", "Together these used 36 vCPU-minutes."]}}